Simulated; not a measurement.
{"formula": "Co3Cr(PO4)4", "space_group": "Pm", "property": "electric field gradients and quadrupole couplings", "method": {"name": "r²SCAN+U (U = 2.3 eV on Co and 1 eV on Cr)", "program": "dft", "known_error": "In our tests on 74 crystals, none a known magnet or with a U, 83 quadrupole couplings lay typically 10% from the measured ones, but small ones can be far off, and in four salts with nearly degenerate d orbitals Fe's Mössbauer splittings were mostly 1.6 to 3 times too large."}, "notes": ["The gradients are for atoms at rest. Vzz is the tensor's principal value of largest size. A coupling is the size of eQVzz/h, for the isotope's tabulated quadrupole moment Q (Stone, IAEA, INDC(NDS)-0833, 2021). A site's number counts its element's sites in the structure's order.", "The gradients are those of the magnetic state, whose order, uneven filling of the orbitals or slight distortion can give a site a gradient or an asymmetry that the structure's symmetry forbids. Where it makes a site's atoms differ, the largest is given. An NQR line leaves out the hyperfine field of that order, which would split it.", "The remaining notes are on the crystal's structure and ground state.", "In our tests on oxides, the gap in r²SCAN with a U missed measured ones by 0.5 eV on average, and was about as often too wide as too narrow.", "r²SCAN+U can choose the wrong magnetic order, or give one to a crystal that really has none."], "caution": "Some of these results are doubtful; see the notes after them.", "structure": {"cell": {"a": 4.772, "b": 5.754, "c": 9.63, "beta": 91.12}, "sites": [["Co", "1a", 0, 0, 0], ["Co", "1a", 0.3963, 0, 0.4996], ["Co", "1b", 0.4963, 0.5, 0.9629], ["Cr", "1b", 0.8921, 0.5, 0.461], ["P", "1a", 0.5558, 0, 0.8234], ["P", "1a", 0.8377, 0, 0.3204], ["P", "1b", 0.0683, 0.5, 0.1411], ["P", "1b", 0.3292, 0.5, 0.6405], ["O", "1a", 0.1531, 0, 0.3491], ["O", "1a", 0.2425, 0, 0.8511], ["O", "1a", 0.5938, 0, 0.6658], ["O", "1a", 0.7885, 0, 0.1639], ["O", "1b", 0.1203, 0.5, 0.2966], ["O", "1b", 0.2815, 0.5, 0.7967], ["O", "1b", 0.6395, 0.5, 0.6147], ["O", "1b", 0.7526, 0.5, 0.1104], ["O", "2c", 0.2162, 0.2912, 0.0697], ["O", "2c", 0.1696, 0.294, 0.5674], ["O", "2c", 0.7107, 0.2086, 0.8919], ["O", "2c", 0.6906, 0.2096, 0.3918]], "relaxed_in": "r²SCAN+U (U = 2.3 eV on Co and 1 eV on Cr)", "starting_structure": "a calculated one from the Materials Project"}, "values": {"sites": {"Co1": {"Vzz_1e21_V_per_m2": 13.5, "asymmetry": 0.14, "Vzz_axis": "towards a neighbouring O", "isotope": "59Co", "quadrupole_coupling_size_MHz": 137, "highest_NQR_line_MHz": 29.2}, "Co2": {"Vzz_1e21_V_per_m2": 8.73, "asymmetry": 0.19, "Vzz_axis": "towards a neighbouring O", "isotope": "59Co", "quadrupole_coupling_size_MHz": 88.7, "highest_NQR_line_MHz": 18.9}, "Co3": {"Vzz_1e21_V_per_m2": 12.4, "asymmetry": 0.13, "Vzz_axis": "towards a neighbouring O", "isotope": "59Co", "quadrupole_coupling_size_MHz": 126, "highest_NQR_line_MHz": 26.9}, "Cr": {"Vzz_1e21_V_per_m2": -5.12, "asymmetry": 0.16, "isotope": "53Cr", "quadrupole_coupling_size_MHz": 18.6, "highest_NQR_line_MHz": 9.32}, "P1": {"Vzz_1e21_V_per_m2": -0.6, "asymmetry": 0.52}, "P2": {"Vzz_1e21_V_per_m2": -1.52, "asymmetry": 0.49}, "P3": {"Vzz_1e21_V_per_m2": -1.93, "asymmetry": 0.24}, "P4": {"Vzz_1e21_V_per_m2": 2.02, "asymmetry": 0.33}, "O1": {"Vzz_1e21_V_per_m2": 9.27, "asymmetry": 0.26, "isotope": "17O", "quadrupole_coupling_size_MHz": 5.74, "highest_NQR_line_MHz": 1.7}, "O2": {"Vzz_1e21_V_per_m2": 9.48, "asymmetry": 0.25, "isotope": "17O", "quadrupole_coupling_size_MHz": 5.87, "highest_NQR_line_MHz": 1.74}, "O3": {"Vzz_1e21_V_per_m2": 9.39, "asymmetry": 0.11, "isotope": "17O", "quadrupole_coupling_size_MHz": 5.81, "highest_NQR_line_MHz": 1.74}, "O4": {"Vzz_1e21_V_per_m2": 9.69, "asymmetry": 0.16, "isotope": "17O", "quadrupole_coupling_size_MHz": 6.0, "highest_NQR_line_MHz": 1.79}, "O5": {"Vzz_1e21_V_per_m2": 9.8, "asymmetry": 0.2, "isotope": "17O", "quadrupole_coupling_size_MHz": 6.07, "highest_NQR_line_MHz": 1.81}, "O6": {"Vzz_1e21_V_per_m2": 9.64, "asymmetry": 0.07, "isotope": "17O", "quadrupole_coupling_size_MHz": 5.97, "highest_NQR_line_MHz": 1.79}, "O7": {"Vzz_1e21_V_per_m2": 9.9, "asymmetry": 0.12, "isotope": "17O", "quadrupole_coupling_size_MHz": 6.13, "highest_NQR_line_MHz": 1.83}, "O8": {"Vzz_1e21_V_per_m2": 9.48, "asymmetry": 0.22, "isotope": "17O", "quadrupole_coupling_size_MHz": 5.87, "highest_NQR_line_MHz": 1.74}, "O9": {"Vzz_1e21_V_per_m2": -8.38, "asymmetry": 0.8, "isotope": "17O", "quadrupole_coupling_size_MHz": 5.19, "highest_NQR_line_MHz": 1.42}, "O10": {"Vzz_1e21_V_per_m2": -8.92, "asymmetry": 0.66, "isotope": "17O", "quadrupole_coupling_size_MHz": 5.52, "highest_NQR_line_MHz": 1.55}, "O11": {"Vzz_1e21_V_per_m2": -7.88, "asymmetry": 0.88, "isotope": "17O", "quadrupole_coupling_size_MHz": 4.88, "highest_NQR_line_MHz": 1.31}, "O12": {"Vzz_1e21_V_per_m2": 8.32, "asymmetry": 0.95, "isotope": "17O", "quadrupole_coupling_size_MHz": 5.15, "highest_NQR_line_MHz": 1.37}}}, "ground_state": {"method": "r²SCAN+U", "program": "dft", "energy_above_hull_meV_per_atom": 46, "magnetic_order": "ferrimagnetic", "kind_of_order_is_decided_in_this_method": false}, "notes_on_the_results": {"notes": ["By Löwdin's projections, Co1's d orbitals hold 6.81 electrons, and dxy + dx²−y² − (dxz + dyz)/2 − dz² is +0.71, with z along the axis of Vzz; Co2's d orbitals hold 6.84 electrons, and dxy + dx²−y² − (dxz + dyz)/2 − dz² is +0.67, with z along the axis of Vzz; Co3's d orbitals hold 6.83 electrons, and dxy + dx²−y² − (dxz + dyz)/2 − dz² is +0.69, with z along the axis of Vzz. These counts move charge from anions to cations, so they compare only between sites with like neighbours, and to about 0.03 electron. A positive imbalance makes Vzz more positive, but uneven p orbitals, which aren't counted, often outweigh it.", "Where the asymmetry is near 1, Vzz's sign and axis say little.", "The remaining notes are on the crystal's structure and ground state.", "The electrons with a U may settle in several states, and this is the lowest that a search found in this cell."]}, "run_times": {"this_property": ["r²SCAN+U single point with electric field gradients (24 atoms, 168 k-points, spin-polarised): 80 s on 16 vCPUs (AMD EPYC).", "r²SCAN+U single point (24 atoms, 168 k-points, spin-polarised): 2.3 min on 16 vCPUs (AMD EPYC).", "Together these used 58 vCPU-minutes."]}}